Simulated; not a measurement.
{"formula": "FeAl", "space_group": "Pm-3m", "property": "relaxed structure and ground state", "method": {"name": "revPBE+D3", "program": "dft", "in_general": "The crystal is relaxed with density functional theory in a plane-wave PAW code, using revPBE+D3, with spin. That is revPBE, a GGA functional, with the D3(BJ) correction for dispersion forces. DFT starts from a learned potential's guess (PET-MAD or PET-OMat) where that lies near the starting structure, and from the starting structure too where the guess goes far. A few collinear magnetic orders are tried wherever a moment survives, and the relaxation keeps the starting symmetry unless such an order lowers it. All this is at 0 K, for perfectly ordered crystals, without zero-point energy, spin–orbit coupling or a Hubbard U."}, "values": {"volume_Å3_per_atom": 11.36, "density_g_per_cm3": 6.05, "formation_energy_eV_per_atom": -0.393, "band_gap_eV": 0.0, "magnetic_order": "ferromagnetic", "net_spin_moment_μB_per_formula_unit": 0.68, "largest_atomic_spin_moment_μB": 0.7}, "structure": {"cell": {"a": 2.832}, "sites": [["Fe", "1a", 0, 0, 0], ["Al", "1b", 0.5, 0.5, 0.5]], "relaxed_in": "revPBE+D3", "starting_structure": "a measured one from the Crystallography Open Database", "before_relaxation": {"space_group": "Pm-3m", "cell": {"a": 2.91}, "sites": [["Fe", "1a", 0, 0, 0], ["Al", "1b", 0.5, 0.5, 0.5]]}}, "measured": ["Measured at an unlisted temperature: a = 2.910 Å (Makhlouf et al., Journal of Magnetism and Magnetic Materials 135, 257, 1994; COD 1541193). The relaxed volume is 7.8% smaller."], "notes_on_the_results": {"notes": ["Relaxed FeAl: space group Pm-3m, 2 atoms in the primitive cell, 11.36 Å³ per atom, 6.05 g/cm³", "Neighbours: Fe has 8 Al at 2.45 Å and 6 Fe at 2.83 Å. Al has 8 Fe at 2.45 Å and 6 Al at 2.83 Å.", "Formation energy: −0.393 eV per atom, from ferromagnetic bcc Fe (space group Im-3m) and fcc Al (space group Fm-3m).", "Magnetism: ferromagnetic, with a net moment of 0.68 μB per formula unit (μ₀M = 0.346 T). The moments within atomic spheres, whose radii are about 0.4 of each atom's shortest bond and so grow with it, are Fe 0.70 μB.", "This is the lowest state found from 11 collinear starts. On the structure relaxed from parallel spins, rougher runs with fewer k-points give the states these energies in meV per Fe, by the share of Fe–Fe pairs that are opposed: parallel, 0; 1/6 at 2.83 Å, +7.2; 1/3 at 2.83 Å, +19.1; half at 2.83 Å, +25. With each relaxed and with the full k-points, the best other state of short period (2/3 at 2.83 Å) lies 11.7 meV per Fe higher. An order that turns over less often, as with two layers up and two down, or unevenly, as with one spin in four, lies closer to parallel spins, at +6.8 meV per Fe with the full k-points, but isn't counted as the best other state. The list leaves out further states, from +29 up.", "Band gap (revPBE+D3): none, so it is a metal. The density of states at the Fermi level, averaged over about 0.1 eV, is 1.01 per eV per atom. Its spin polarisation is 74%, in favour of the minority spin."]}, "run_times": {"this_calculation": ["revPBE+D3 single point, 15 runs: from 1 s (2 atoms, 500 k-points, spin-polarised) to 10 s (8 atoms, 864 k-points, spin-polarised, light settings) on 4 vCPUs (AMD EPYC), summing to 52 s.", "revPBE+D3 single point (8 atoms, 3,456 k-points, spin-polarised): 8 s on 16 vCPUs (AMD EPYC).", "revPBE+D3 relaxation, 8 runs (spin-polarised): from 6 s (2 atoms, 4,000 k-points, 5 steps) to 17 s (8 atoms, 392 k-points, 5 steps) on 4 vCPUs (AMD EPYC), summing to 86 s.", "revPBE+D3 relaxation, 3 runs (4 atoms, spin-polarised, 4 steps): from 6 s (4,352 k-points) to 18 s (6,912 k-points) on 16 vCPUs (AMD EPYC), summing to 32 s.", "revPBE+D3 single point with band energies (2 atoms, 24×24×24 k-mesh, bands at 285 k-points, spin-polarised): 5 s on 4 vCPUs (AMD EPYC).", "s-dftd3, D3 dispersion energies at several volumes (2 atoms): 2 s on 4 vCPUs (AMD EPYC).", "Together these used 20 vCPU-minutes."]}}